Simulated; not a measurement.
{"formula": "PbTi2O6", "space_group": "C2/m", "property": "point defect", "of": {"defect": "Pb vacancy"}, "method": {"name": "HSE06 supercell at one k-point, with the atoms held where r²SCAN left them after a search in PBEsol, and corrected for its size", "program": "VASP 6.6.1, with our DFT code for the band gap and the permittivities, and pydefect 0.10.1 for the correction"}, "notes": ["Charges from +4 to −4 were calculated, in a supercell of 72 atoms whose images lie 9.8 Å apart. There, at one mean-value k-point, away from Γ, VASP relaxed 64 defect structures with PBEsol, and then, with r²SCAN, the best at each charge that the defect held. A relaxation stops, often at its first step in the second functional, once it is predicted to gain under 4 meV more in the first or 8 meV in the second, and that gain is counted. One that runs out of steps may have up to 50 meV left. The size correction (after Kumagai and Oba) uses a static permittivity of 19 to 50 by axis.", "At a charge of −2 or above, the vacancy's holes can bond the anions around it in many ways. So further starting structures brought those anions together, or moved one towards the empty site. The most promising new structures, if any, were also relaxed in r²SCAN, and count where it finds them clearly lower. A still lower one isn't ruled out.", "Each charge's spin was chosen at a k-point that splits degenerate levels, and in PBEsol unless another came close there, so a higher one may be the true one. Only the nearest neighbours are listed, so longer bonds may be left out.", "The remaining notes are on the crystal's structure and ground state.", "The gap in r²SCAN is typically 20 to 30% too narrow, by our tests."], "caution": "Some of these results are doubtful; see the notes after them.", "structure": {"cell": {"a": 9.827, "b": 3.657, "c": 6.711, "beta": 115.84}, "sites": [["Pb", "2a", 0, 0, 0], ["Ti", "4i", 0.177, 0, 0.6155], ["O", "4i", 0.0156, 0, 0.6932], ["O", "4i", 0.2899, 0, 0.4145], ["O", "4i", 0.3484, 0, 0.8946]], "relaxed_in": "r²SCAN", "starting_structure": "a calculated one, made by putting other elements into a structure from the Materials Project or the Crystallography Open Database and relaxing it with the learned potential PET-OMat"}, "values": {"host_band_gap_eV": 2.22, "stable_charges": [4, 0, -4], "further_charges_may_be_stable": true, "transition_levels": [{"charges": "+4/0", "above_valence_band_eV": 1.3, "below_conduction_band_eV": 0.92}, {"charges": "0/-4", "above_valence_band_eV": 1.89, "below_conduction_band_eV": 0.33}]}, "ground_state": {"method": "r²SCAN", "program": "our DFT code", "energy_above_hull_meV_per_atom": 17, "magnetic_order": "none"}, "notes_on_the_results": {"notes": ["VASP then ran HSE06 on nine of the defect's structures and on the perfect cell, with the atoms held. Those are the states that were stable in r²SCAN or might become so, and the hybrid hasn't tested any other charge. The valence-band top is the perfect cell's highest level, moved by r²SCAN's step from its k-point to the true top, and the gap of 2.2 eV is HSE06's by our DFT code. These values leave out spin–orbit coupling, which widens the ground state's gap by 0.02 eV.", "As the Fermi level rises through the gap, the defect's charge goes from +4 to 0, then −4. (+4/0) lies 1.30 eV above the valence-band top and 0.92 eV below the conduction-band bottom. It takes more than one electron at once (negative U), and there the charge +3 lies 0.16 eV higher, +2 lies 0.17 eV higher and +1 lies 0.01 eV higher. (0/−4) lies 1.89 eV above the valence-band top and 0.33 eV below the conduction-band bottom. It takes more than one electron at once (negative U), and there the charge −1 lies 0.36 eV higher, −2 lies 0.48 eV higher and −3 lies 1.38 eV higher.", "Counting from the valence-band top, the study from r²SCAN's energies, in the same gap, has (+4/+3) at 1.08 eV; (+3/0) at 1.27 eV; (0/−4) at 1.77 eV.", "At a charge of −4, its 6 nearest O (at first 2.13 to 2.27 Å away) move by up to 0.3 Å outwards. At a charge of 0, with two unpaired electrons and 94% of the atoms' spin on two O, one O atom nearby moves 1.5 Å towards the site, and then has 1 O at 1.24 Å. At a charge of +4, one O atom nearby moves 1.7 Å towards the site, and then has 2 O at 1.41 Å, while one other O atom moves 1.7 Å towards the site, and 6 atoms have between them formed 4 O–O bonds of 1.41 Å.", "At a charge of 0, HSE06 leaves a force of 2.2 eV/Å, net of any in the perfect cell, on an atom, so that state might gain up to some tenths of an eV by relaxing.", "The study in r²SCAN has these doubts, which the hybrid hasn't tested. With the Fermi level at the valence-band top, Ti on Pb's site and a distant vacancy of Ti together cost 3.0 eV less, so there this vacancy may turn into such a pair."], "on_the_method": {"known_error": "This sort of defect wasn't checked systematically, but donors' levels deeper than 0.1 eV were 0.3 eV from measured ones on average, and anion vacancies' 0.5 eV."}}, "run_times": {"this_property": ["Our DFT code, r²SCAN single point (9 atoms, 100 k-points): 9 s on 4 vCPUs (Intel Xeon Platinum 8488C).", "Our DFT code, HSE06 single point with band energies (9 atoms, 144 k-points, bands at 1 k-point): 53 s on 16 vCPUs (AMD EPYC).", "Our DFT code, r²SCAN single point with band energies (9 atoms, 225 k-points, bands at 4 k-points): 12 s on 4 vCPUs (AMD EPYC).", "Our DFT code, r²SCAN DFPT Γ-point phonons, permittivity and Born charges with their ground state (9 atoms, 144 k-points, further k-points of its own for the field's response): 31 s on 16 vCPUs (AMD EPYC).", "pydefect, finite-size charge corrections, 67 runs: 2 to 3 s each on 4 vCPUs, summing to 2.6 min.", "Its runs, timed or not, include those on the perfect crystal, and the semilocal search for the defect's structures."]}}